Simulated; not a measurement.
{"formula": "AcNiReO6", "space_group": "P312", "property": "magnetic ordering temperature, exchange couplings and magnons", "method": {"name": "r²SCAN+U (U = 2.4 eV on Ni) fit to collinear orders' energies, with a classical Monte Carlo", "program": "The DFT code and UppASD 6.0.2", "known_error": "On oxides and fluorides with a U it was mostly too low, and came within a quarter of the measured ordering temperature for 7 of 9 in our first test but only 1 of 11 in a second, where it gave 0.1 to 2 times the measured one, and it was far too high for a ferromagnetic iodide."}, "notes": ["These values belong to the calculated collinear order, which may well not be the real one, and another order would have others.", "The couplings are from the energies of collinear orders, with the relaxed crystal held. 16 runs were made, in cells of up to 36 atoms. The k-meshes have 18 to 48 points.", "The Curie–Weiss temperature is much rougher than an ordering temperature, and can have the wrong sign where couplings compete.", "A coupling's neighbours are the number of such pairs that an atom of its first site has, on average.", "With the same couplings, quantum spins S would have mean-field and Curie–Weiss temperatures (S + 1)/S times as large as these classical ones.", "With a U the couplings and magnons may still be too strong. Classical spins order too low, which can hide that in the temperature.", "The values leave out spin–orbit coupling.", "The remaining notes are on the crystal's structure and ground state.", "In our tests on oxides of divalent Mn or Ni, the gap in r²SCAN with a U was mostly too narrow, by up to 1.8 eV.", "r²SCAN+U can choose the wrong magnetic order, or give one to a crystal that really has none."], "caution": "Some of these results are doubtful; see the notes after them.", "values": {"curie_temperature_K": 1.0, "mean_field_temperature_K": 2.0, "curie_weiss_temperature_K": 2.0, "model_keeps_the_order": true, "magnon_bandwidth_meV": 0.84, "mean_spins_with_what_they_induce_μB": {"Ni": 2.0}, "chief_couplings": [{"pair": "Ni–Ni", "distance_Å": 5.24, "neighbours": 6, "J_meV": 0.09}, {"pair": "Ni–Ni", "distance_Å": 5.26, "neighbours": 2, "J_meV": 0.02}, {"pair": "Ni–Ni", "distance_Å": 7.42, "neighbours": 6, "J_meV": -0.01}]}, "structure": {"cell": {"a": 5.235, "c": 5.256}, "sites": [["Ni", "1a", 0, 0, 0], ["Ac", "1d", "1/3", "2/3", 0.5], ["Re", "1e", "2/3", "1/3", 0], ["O", "6l", 0.3575, 0.0588, 0.7951]], "relaxed_in": "r²SCAN+U (U = 2.4 eV on Ni)", "starting_structure": "a calculated one from the Alexandria database"}, "ground_state": {"method": "r²SCAN+U", "program": "dft", "energy_above_hull_meV_per_atom": 40, "magnetic_order": "ferromagnetic", "kind_of_order_is_decided_in_this_method": false}, "notes_on_the_results": {"notes": ["They are fitted to E = −Σ J e·e over pairs of unit vectors, so a positive J favours parallel spins. There are 5 couplings, out to 9.1 Å, which take in those of longer bonds. Of the couplings, 2 are too small to tell from none, and taken as none. The fit misses the energies by 0.01 meV per spin, where those energies span 0.38 meV per spin.", "All of one atom's couplings add up to: Ni +0.51 meV.", "In the model this order is stable against every small turn, so no spiral, canting or other order lies lower.", "In one direction its order has next to no stiffness, since its layers or chains are hardly coupled or since couplings cancel, and a lone layer or chain of such spins never quite orders. So the Monte Carlo's figure is only an estimate: the temperature at which the order spreads across the finite sample that was simulated, or across one of its layers. Whether and where the real crystal orders would depend on its anisotropy and on quantum fluctuations, which are left out.", "The magnons are from linear spin-wave theory without anisotropy, and the long waves' energy doesn't go as the square of their wavevector, so no stiffness is given for them.", "The remaining notes are on the crystal's structure and ground state.", "The magnetic order is undecided, since the lowest states are too close to rank with confidence.", "The gap depends on the order: in r²SCAN+U and on the same k-points, another state, with opposed spins and no net moment, has a gap that is 0.08 eV wider."]}, "run_times": {"this_property": ["r²SCAN+U single point, 6 runs (18 atoms, spin-polarised): from 53 s (48 k-points) to 3.4 min (36 k-points) on 4 vCPUs (Intel Xeon), summing to 15 min.", "r²SCAN+U single point, 10 runs (36 atoms, spin-polarised): from 46 s to 1.8 min (both of those: 24 k-points) on 16 vCPUs (Intel Xeon), summing to 13 min.", "UppASD, classical Heisenberg Monte Carlo temperature scan with the model's ground state and spin waves (1 spin and 7 couplings per cell, supercells of some thousands of spins): 17 s on 16 vCPUs (Intel Xeon).", "Together these used 4.5 vCPU-hours."]}}